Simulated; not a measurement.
{"material": "GaN with Ca on 8.33% of the cation sites and Hf on 8.33% of the cation sites, as a (0001) film at +2% biaxial strain", "series": ["GaN with 4 X on cation sites and 4 Hf on cation sites, in a cell of 48 formula units, as a film at +2% strain: the element X changes", "GaN with 4 Ca on cation sites and 4 X on cation sites, in a cell of 48 formula units, as a film at +2% strain: the element X changes", "GaN with 4 Ca on cation sites and 4 Hf on cation sites, in a cell of 48 formula units, as a film: the strain changes", "GaN with n Ca on cation sites and n Hf on cation sites, in a cell of 48 formula units, as a film at +2% strain: the number n changes"], "method": "Plane-wave PAW DFT in our DFT code, with static nuclei, in a neutral periodic cell of 48 formula units, Ga40Ca4Hf4N48. Structures were searched with the learned potential PET-MAD, which also proposed the steps, and relaxed on r²SCAN+rVV10's forces at the k-point (¼, ¼, ¼). Values in r²SCAN, PBEsol and LDA are each relaxed again in that functional, on its own lattice, and HSE06's are single points on the r²SCAN+rVV10 structures. Energies, gaps and charges are taken on four k-points that include Γ, after a search for lower electronic states, which also tries spin in the main method, and in the others if the gap is narrow. A gap is between the last filled and the first empty level there, a defect's included. The smooth cutoff is centred at 570 eV, or 510 eV in HSE06. The film is a bulk cell with no surfaces, whose plane is held at this strain from the same composition's stress-free wurtzite phase (positive is tensile). Its height is free. The cations are in one fixed quasi-random arrangement. Coordinations are Hoppe's effective ones, with their weighted bond lengths. The dopants' and vacancies' sites aren't searched again in the reversed state, so it can differ in energy. Uniform reversal is a climbing elastic band on which the columns of atoms along c are held in step. The atoms are otherwise free. A barrier is its top over the starting state. That top wasn't tested for a second unstable direction, so a lower way may lie beside it. The polarisation is half the charge that a reversal moves along c, by Berry phases. Those phases, and the images' and the reversed state's energies, are at (¼, ¼, ¼). The steepest slope is the field along c at which the band's own path would run downhill throughout. Nothing is relaxed in a field, so it only estimates the intrinsic coercive field. Real films switch by nuclei and moving walls, at lower fields. The free path holds no atoms, and its barrier depends on the cell's size. It was searched with PET-MAD, on which its way between the saddles rests. The other methods have only the saddle that is highest in the main one.", "known_errors": ["The checks against measurements give mean differences, for r²SCAN+rVV10 unless another method is named. Our marks were set beforehand. A value's is in brackets, and changes between compositions or stresses have to be within 50% of their size, with 80% going the right way.", "The polarisation, against the remanent one of AlScN, AlBN, AlYN, AlGdN, GaScN and ZnMgO films: 7% off on 15 values (mark 10%); the changes are 37% off; 6 of 6 go the right way. This met our marks.", "The steepest slope of a uniform reversal's energy against its polarisation, in stress-free cells, against alloy films' coercive fields: 4.0 times as large on 9 values (mark 50%). This missed our marks. In clamped AlScN it's 6 times. Films switch by nuclei and moving walls.", "That slope's relative changes, against those of coercive fields: the changes are 39% off; 12 of 14 go the right way. This met our marks.", "Barriers have no measured values. Other dopants weren't checked, nor the effects of vacancies.", "VASP's r²SCAN+rVV10 differs by 1% on 6 barriers (of 228 meV per formula unit on average).", "In undoped crystals, on 24 barriers (of 409 meV per formula unit on average), the differences from the RPA are 3% for r²SCAN+rVV10, 4% for r²SCAN, 8% for PBEsol, 4% for LDA and 2% for HSE06.", "The free path is searched twice, the second time harder, and the lower sound one is kept. ", "Our DFT code warns that the Berry phases' mesh is coarse, but 2×2×4 k-points changed 7 polarisations by 0.2% at most.", "Another quasi-random arrangement of the dopants changed 12 uniform barriers by 4% on average, and 19 meV per formula unit at most."], "starting_state": {"r²SCAN+rVV10": {"a_A": 3.328, "c_A": 5.147, "c_over_a": 1.547, "mean_u": 0.3884, "least_and_most_buckling_of_a_column_A": [0.28, 0.66], "volume_per_cation_site_A3": 24.68, "by_element": {"Ga": {"coordination": 3.9, "bond_A": 1.97, "bader_charge_e": 1.64}, "Ca": {"coordination": 4.0, "bond_A": 2.289, "bader_charge_e": 1.47}, "Hf": {"coordination": 4.1, "bond_A": 2.073, "bader_charge_e": 2.36}, "N": {"coordination": 3.8, "bond_A": 1.986, "bader_charge_e": -1.69}}, "mean_stress_in_the_plane_GPa": 6.6}, "gap_eV": {"r²SCAN+rVV10": 1.88, "HSE06": 2.75}}, "uniform_reversal": {"by the layered hexagonal structure": {"motion": "Each buckled layer flattens, and buckles the other way.", "barrier_meV_per_formula_unit": {"r²SCAN+rVV10": 345.9, "r²SCAN": 350.0, "PBEsol": 324.2, "LDA": 335.6, "HSE06": 357.8}, "polarisation_uC_per_cm2": {"r²SCAN+rVV10": 115.0, "r²SCAN": 114.9, "PBEsol": 114.9, "LDA": 116.9}, "steepest_slope_as_a_field_there_and_back_MV_per_cm": {"r²SCAN+rVV10": [28.4, 27.6], "r²SCAN": [28.7, 27.8], "PBEsol": [26.6, 25.7], "LDA": [27.9, 27.0]}, "reversed_state's_energy_meV_per_formula_unit": {"r²SCAN+rVV10": 11.3, "r²SCAN": 11.2, "PBEsol": 10.6, "LDA": 10.8}, "r²SCAN+rVV10": {"anions'_mean_travel_against_the_cations_A": 1.149, "effective_charge_of_an_anion_over_that_travel_e": -3.08, "images": {"charge_switched_uC_per_cm2": [0.0, 6.3, 18.7, 37.8, 60.6, 86.6, 114.6, 141.0, 167.0, 190.2, 209.9, 223.1, 230.0], "energy_meV_per_formula_unit": [0.0, 14.4, 59.8, 138.9, 234.2, 314.7, 346.1, 318.2, 241.3, 147.0, 68.4, 24.1, 11.3], "largest_force_left_eV_per_A": 0.03}}, "top": {"r²SCAN+rVV10": {"a_A": 3.328, "c_A": 4.818, "c_over_a": 1.448, "mean_u": 0.5001, "least_and_most_buckling_of_a_column_A": [-0.01, 0.0], "volume_per_cation_site_A3": 23.1, "by_element": {"Ga": {"coordination": 3.3, "bond_A": 1.908, "bader_charge_e": 1.68}, "Ca": {"coordination": 4.4, "bond_A": 2.229, "bader_charge_e": 1.41}, "Hf": {"coordination": 4.4, "bond_A": 2.069, "bader_charge_e": 2.37}, "N": {"coordination": 3.2, "bond_A": 1.932, "bader_charge_e": -1.71}}, "mean_stress_in_the_plane_GPa": -8.5}, "gap_eV": {"r²SCAN+rVV10": 1.74, "HSE06": 2.53}}}}, "lowest_free_path_found": {"search": "PET-MAD relaxed 10 paths, towards 1 reversed state. The one that was kept, by its r²SCAN+rVV10 top, began as the route by the layered hexagonal structure, taken by single columns. It has 17 high summits in PET-MAD, of which r²SCAN+rVV10 refined 1.", "barrier_meV_per_formula_unit": {"r²SCAN+rVV10": 83.2, "r²SCAN": 79.2, "PBEsol": 77.3, "LDA": 82.3, "HSE06": 77.9}, "r²SCAN+rVV10": {"barrier_eV_per_cell": 3.99, "barrier_over_the_lowest_uniform_one": 0.24, "columns_at_the_top": {"under a fifth of the way": 9, "on their way": 1, "over four fifths of the way": 14}}, "top": {"r²SCAN+rVV10": {"a_A": 3.328, "c_A": 5.191, "c_over_a": 1.56, "mean_u": 0.5197, "least_and_most_buckling_of_a_column_A": [-0.68, 0.66], "volume_per_cation_site_A3": 24.89, "by_element": {"Ga": {"coordination": 3.9, "bond_A": 1.962, "bader_charge_e": 1.65}, "Ca": {"coordination": 4.0, "bond_A": 2.29, "bader_charge_e": 1.47}, "Hf": {"coordination": 4.1, "bond_A": 2.07, "bader_charge_e": 2.36}, "N": {"coordination": 3.7, "bond_A": 1.978, "bader_charge_e": -1.69}}, "mean_stress_in_the_plane_GPa": 4.5}, "gap_eV": {"r²SCAN+rVV10": 1.84, "HSE06": 2.66}}}, "changes": {"from": "GaN with Ca on 8.33% of the cation sites and Hf on 8.33% of the cation sites, as a (0001) film at 0% biaxial strain", "the barrier to uniform reversal by the layered hexagonal structure, in meV per formula unit": {"r²SCAN+rVV10": -94.3, "r²SCAN": -87.3, "PBEsol": -91.0, "LDA": -97.5, "HSE06": -88.9, "methods_agree_on_the_sign": "yes"}, "the barrier on the lowest free path found, in meV per formula unit": {"r²SCAN+rVV10": -11.6, "r²SCAN": -10.4, "PBEsol": -10.4, "LDA": -11.5, "HSE06": -9.5, "methods_agree_on_the_sign": "yes"}, "the polarisation that reverses by the layered hexagonal structure, in μC/cm²": {"r²SCAN+rVV10": -8.6, "r²SCAN": -8.3, "PBEsol": -8.5, "LDA": -8.9, "methods_agree_on_the_sign": "yes"}}, "r²SCAN+rVV10_structure_at_the_top_by_the_layered_hexagonal_structure": {"cell_A": [[9.983, 0.0, 0.0], [0.0, 11.527, 0.0], [0.0, 0.0, 9.635]], "fractional_positions": {"Ga": "0.0058 0.9996 0.9746; 0.1667 0.2450 0.9754; 0.9991 0.1635 0.2179; 0.1652 0.4116 0.2170; 0.9910 0.9992 0.4695; 0.1559 0.2490 0.4681; 0.9958 0.1668 0.7261; 0.1573 0.4056 0.7231; 0.0058 0.5008 0.9707; 0.1636 0.7571 0.9535; 0.0053 0.6713 0.2214; 0.1643 0.9213 0.2351; 0.9935 0.5007 0.4739; 0.1589 0.7500 0.4905; 0.9976 0.6647 0.7233; 0.1584 0.9245 0.7089; 0.3273 0.9989 0.9723; 0.4936 0.2507 0.9617; 0.3324 0.1693 0.2299; 0.4965 0.4079 0.2186; 0.5066 0.2491 0.4839; 0.3273 0.1614 0.7145; 0.3289 0.4961 0.9569; 0.4999 0.7489 0.9503; 0.4983 0.9249 0.2242; 0.5092 0.7503 0.4952; 0.5047 0.9241 0.7199; 0.8354 0.2549 0.9663; 0.6634 0.1651 0.2098; 0.6739 0.9990 0.4720; 0.8300 0.2458 0.4770; 0.6694 0.1623 0.7345; 0.8413 0.4175 0.7242; 0.6675 0.5021 0.9574; 0.8428 0.7463 0.9693; 0.8367 0.9202 0.2084; 0.6723 0.5007 0.4904; 0.8379 0.7545 0.4757; 0.6834 0.6751 0.7232; 0.8378 0.9186 0.7362", "Ca": "0.3349 0.0035 0.4717; 0.5089 0.4104 0.7289; 0.3322 0.6714 0.7252; 0.6642 0.9999 0.9727", "Hf": "0.3299 0.6684 0.2173; 0.3282 0.4902 0.4795; 0.8337 0.4143 0.2210; 0.6675 0.6709 0.2231", "N": "0.0001 0.0025 0.2201; 0.1621 0.2475 0.2140; 0.9951 0.1643 0.4732; 0.1463 0.4111 0.4611; 0.9961 0.0056 0.7240; 0.1613 0.2443 0.7292; 0.9964 0.1671 0.9708; 0.1672 0.4133 0.9790; 0.0082 0.5065 0.2188; 0.1620 0.7576 0.2207; 0.9972 0.6627 0.4725; 0.1452 0.9088 0.4670; 0.0021 0.4986 0.7255; 0.1451 0.7628 0.7237; 0.0059 0.6633 0.9719; 0.1656 0.9178 0.9774; 0.3310 0.0038 0.2195; 0.4994 0.2466 0.2214; 0.3300 0.1951 0.4695; 0.5143 0.4154 0.4716; 0.3284 0.9964 0.7239; 0.4984 0.2248 0.7238; 0.3318 0.1654 0.9747; 0.4966 0.4209 0.9752; 0.3316 0.4900 0.2389; 0.4981 0.7615 0.2228; 0.3340 0.6712 0.4642; 0.5207 0.9081 0.4770; 0.3126 0.4865 0.6979; 0.5260 0.7577 0.7233; 0.3304 0.6615 0.9813; 0.4781 0.9057 0.9669; 0.6680 0.0004 0.2249; 0.8333 0.2416 0.2232; 0.6678 0.1644 0.4704; 0.8319 0.4145 0.4599; 0.6755 0.0002 0.7200; 0.8319 0.2548 0.7208; 0.6669 0.1904 0.9734; 0.8370 0.4217 0.9856; 0.6556 0.4956 0.2183; 0.8438 0.7545 0.2242; 0.6730 0.6638 0.4597; 0.8335 0.9152 0.4676; 0.6934 0.5147 0.7289; 0.8419 0.7549 0.7208; 0.6695 0.6683 0.9862; 0.8536 0.9055 0.9768"}}, "run_times": ["one route's r²SCAN+rVV10 relaxations and elastic bands in our DFT code, with starts and steps from PET-MAD (96 atoms): 709 s on 8 vCPUs (AMD EPYC 9755).", "a search for paths with PET-MAD, and its r²SCAN+rVV10 saddles in our DFT code, 2 runs (96 atoms): 2,688 to 9,752 s each on 16 vCPUs (AMD EPYC 9755).", "r²SCAN+rVV10 single points in our DFT code, with a search for lower electronic states and Bader charges (96 atoms): 851 s on 8 vCPUs (AMD EPYC 9755).", "the phases, bands and saddle relaxed again in r²SCAN, in our DFT code, with steps from PET-MAD (96 atoms): 631 s on 8 vCPUs (AMD EPYC 9755).", "r²SCAN single points in our DFT code, with a search for lower electronic states (96 atoms): 313 s on 8 vCPUs (AMD EPYC 9755).", "the phases, bands and saddle relaxed again in PBEsol, in our DFT code, with steps from PET-MAD (96 atoms): 462 s on 8 vCPUs (AMD EPYC 9755).", "PBEsol single points in our DFT code, with a search for lower electronic states (96 atoms): 73 s on 8 vCPUs (AMD EPYC 9755).", "the phases, bands and saddle relaxed again in LDA, in our DFT code, with steps from PET-MAD (96 atoms): 521 s on 8 vCPUs (AMD EPYC 9755).", "LDA single points in our DFT code, with a search for lower electronic states (96 atoms): 75 s on 8 vCPUs (AMD EPYC 9755).", "HSE06 single points in our DFT code, with a search for lower electronic states (96 atoms): 36 s on one H100.", "r²SCAN+rVV10 single points in our DFT code, with a search for lower electronic states and Berry phases (96 atoms): 721 s on 8 vCPUs (AMD EPYC 9755).", "r²SCAN single points in our DFT code, with a search for lower electronic states and Berry phases (96 atoms): 687 s on 8 vCPUs (AMD EPYC 9755).", "PBEsol single points in our DFT code, with a search for lower electronic states and Berry phases (96 atoms): 184 s on 8 vCPUs (AMD EPYC 9755).", "LDA single points in our DFT code, with a search for lower electronic states and Berry phases (96 atoms): 176 s on 8 vCPUs (AMD EPYC 9755)."]}